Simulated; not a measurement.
{"formula": "LaAu9In2", "space_group": "R-3m", "property": "Bader charges", "method": {"name": "r²SCAN, with Bader's analysis of the density", "program": "our DFT code", "known_error": "In our tests on over 100 crystals, our DFT code's and VASP's mean charges of an element differed by 0.01 e in the median, and by about 0.3 e at most, in perchlorates, where our DFT code's match a calculation with all the electrons."}, "notes": ["Sites are numbered by element in the order of the structure's list, and are given only where an element's atoms differ by 0.05 e or more.", "A Bader charge is not an oxidation state: in a salt it's usually smaller, and in an alloy it also counts how the atoms share the space.", "Our own script averages the atoms' charges, and gives any maximum of the density on a bond between two like atoms of a non-metal or metalloid to those atoms.", "Electrons between the atoms, as in an electride, count as an atom's unless the density has a maximum there.", "The values leave out spin–orbit coupling."], "values": {"mean_charges_e": {"La": 1.79, "Au": -0.33, "In": 0.59}, "charges_of_unlike_sites_e": {"Au1": -0.31, "Au2": -0.39, "Au3": -0.31}, "mean_basin_volumes_Å3": {"La": 22.2, "Au": 20.3, "In": 21.2}}, "structure": {"cell": {"a": 5.64, "c": 26.958}, "sites": [["La", "3a", 0, 0, 0], ["Au", "3b", 0, 0, 0.5], ["Au", "6c", 0, 0, 0.3334], ["Au", "18h", 0.1644, 0.8356, 0.248], ["In", "6c", 0, 0, 0.1451]], "relaxed_in": "r²SCAN", "starting_structure": "a calculated one from the Alexandria database"}, "ground_state": {"method": "r²SCAN", "program": "our DFT code", "energy_above_hull_meV_per_atom": 100, "magnetic_order": "none"}, "run_times": {"this_property": ["Our DFT code, r²SCAN single point with Bader charges (12 atoms, 392 k-points): 75 s on 4 vCPUs (Intel Xeon)."]}}